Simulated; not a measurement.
{"formula": "In2ZrBr6", "space_group": "P4/mnc", "property": "lattice thermal conductivity", "of": {"temperature_K": 300}, "method": {"name": "harmonic phonons by finite displacements in r²SCAN+rVV10", "program": "Our DFT code for the forces and phonopy 4.13 for the interpolation, with our own scripts for the force constants and sums", "known_error": "In our tests of r²SCAN, 11 of 136 crystals with a measured structure had an imaginary mode, and in 7 crystals whose lowest mode was at 20i to 73i cm⁻¹, VASP's lay within 9 cm⁻¹ of it."}, "notes": ["The remaining notes are on the crystal's structure and ground state.", "A real form can lie above another if it is made at high pressure or temperature. DFT can also misrank two forms, as r²SCAN puts rutile above anatase, and hcp Co above bcc.", "The gap of a halide in r²SCAN+rVV10 is typically 25 to 35% too narrow, by our tests."], "values": {"conductivity_W_per_m_K": null}, "structure": {"cell": {"a": 7.206, "c": 10.891}, "sites": [["In", "4d", 0, 0.5, 0.25], ["Zr", "2a", 0, 0, 0], ["Br", "4e", 0, 0, 0.2424], ["Br", "8h", 0.1943, 0.3071, 0]], "relaxed_in": "r²SCAN+rVV10", "starting_structure": "a calculated one from the Materials Project"}, "ground_state": {"method": "r²SCAN+rVV10", "program": "our DFT code", "energy_above_hull_meV_per_atom": 6, "magnetic_order": "none"}, "notes_on_the_results": {"notes": ["No conductivity was calculated, since the Boltzmann equation needs every phonon to be real.", "There are imaginary modes at 2 of the 6 wavevectors that were calculated. The lowest calculated mode is 20i cm⁻¹ at Γ. It has 58% of its kinetic energy on Br and 42% on In. So the crystal would probably distort at 0 K, unless zero-point motion prevents it. Heat can make such a structure stable, which harmonic phonons can't show.", "The remaining notes are on the crystal's structure and ground state.", "The crystal lies 6 meV per atom above another structure of this formula, one from OQMD in space group P2_1/c."]}, "run_times": {"this_property": ["Our DFT code, r²SCAN+rVV10 single point (18 atoms, 64 k-points): 15 s on 4 vCPUs (AMD EPYC).", "Our DFT code, r²SCAN+rVV10 single point, 39 runs: from 14 s (18 atoms, 64 k-points) to 70 s (36 atoms, 32 k-points) on 16 vCPUs (AMD EPYC), summing to 24 min.", "Our DFT code, r²SCAN DFPT permittivity and Born charges with their ground state (18 atoms, 36 k-points, further k-points of its own for the field's response): 27 s on 16 vCPUs (AMD EPYC).", "phonopy, phonon spectrum and thermal properties from given force constants (18 atoms): 3 s on 4 vCPUs (AMD EPYC).", "phonopy, phonon density of states from given force constants (18 atoms): 2 s on 4 vCPUs (AMD EPYC).", "Together these used 6.5 vCPU-hours."]}}